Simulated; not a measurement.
{"formula": "Fr2KYCl6", "space_group": "Fm-3m", "property": "band gap", "method": {"name": "HSE06, without phonons or spin–orbit coupling, but for the values that name the coupling", "program": "dft"}, "notes": ["The change that spin–orbit coupling makes to the gap is from HSE06 made self-consistent with it.", "The remaining notes are on the crystal's structure and ground state.", "Nearly all the compounds of Fr from which the hull is built are copies of like elements' compounds, so a missing competing phase is likelier than usual."], "values": {"band_gap_eV": 6.4, "gap_type": "direct", "valence_top_at": "Γ", "conduction_bottom_at": "Γ", "least_direct_gap_eV": 6.4, "band_gap_with_spin_orbit_eV": 6.37, "least_direct_gap_with_spin_orbit_eV": 6.37}, "structure": {"cell": {"a": 11.109}, "sites": [["Fr", "8c", 0.25, 0.25, 0.25], ["K", "4a", 0, 0, 0], ["Y", "4b", 0.5, 0.5, 0.5], ["Cl", "24e", 0.2644, 0, 0]], "relaxed_in": "r²SCAN+rVV10", "starting_structure": "a guess, made by putting other elements into another crystal's structure, with its cell estimated from like compounds, by learned potentials and a fit to DFT's volumes"}, "ground_state": {"method": "r²SCAN+rVV10", "program": "dft", "energy_above_hull_meV_per_atom": 0, "band_gap_eV": 5.7, "band_gap_with_spin_orbit_eV": 5.68, "magnetic_order": "none"}, "notes_on_the_results": {"on_the_method": {"known_error": "In our tests on 19 halides to which it gave over 6 eV, HSE06 was 2 eV narrower than the measured gap on average."}}, "run_times": {"this_property": ["HSE06 single point with band energies (10 atoms, 16 k-points, bands at 2 k-points): 7 s on 16 vCPUs (AMD EPYC).", "HSE06 single point (10 atoms, 16 k-points): 6 s on 16 vCPUs (AMD EPYC).", "HSE06+SOC single point (10 atoms, 16 k-points): 2.1 min on 32 vCPUs (Intel Xeon).", "Together these used 70 vCPU-minutes."]}}